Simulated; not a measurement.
{"formula": "CsGdZnSe3", "space_group": "Cmcm", "property": "relaxed structure and formation energy", "method": {"name": "r²SCAN+rVV10", "program": "dft", "known_error": "On compounds with a large volume per atom in our tests, it missed measured formation enthalpies by 0.06 eV per atom and volumes by 1.7% on average. Its competing phases and elements may have used any of our builds. Put on one zero, their energies agreed within 0.13 meV per atom in nine of ten, but about one magnetic run in fifty ended in another state."}, "notes": ["A learned potential took the relaxation's first steps, and DFT finished it. No distortion of lower symmetry was looked for, except any that an order of spins or orbitals brings, so the crystal may be unstable against one.", "The hull is built from a list of measured and predicted phases of these elements, in the same method. Most of those were relaxed by a learned potential and then loosely by DFT, which in a few left the potential's cell as it was.", "A label such as Se1 counts that element's sites, in the structure's order.", "The formation energy is relative to bcc Cs, ferromagnetic hcp Gd, hcp Zn and trigonal Se.", "Our list of phases has no other structure of this formula, so none was compared.", "Its gap is called direct or indirect in the zone of the magnetic cell, which is twice as large as the crystal's primitive cell and folds its bands.", "The gap in r²SCAN+rVV10 is typically 20 to 30% too narrow, by our tests.", "r²SCAN+rVV10 can choose the wrong magnetic order, or give one to a crystal that really has none."], "values": {"formation_energy_eV_per_atom": -1.642, "energy_above_hull_meV_per_atom": 0, "cohesive_energy_eV_per_atom": 4.12, "band_gap_eV": 2.58, "gap_is_direct": false, "least_direct_gap_eV": 2.6, "density_g_per_cm3": 5.46, "volume_Å3_per_atom": 30.06, "magnetic_order": "antiferromagnetic", "kind_of_order_is_decided_in_this_method": true, "net_moment_μB_per_formula_unit": 0.0, "dimensions_of_bonding": 3, "is_polar": false, "nearest_neighbours_Å": {"Zn–Se": 2.43, "Gd–Se": 2.88, "Cs–Se": 3.61}, "neighbours": {"Cs": "8 Se (2 at 3.61, 4 at 3.67 and 2 at 3.91 Å)", "Gd": "6 Se (2 at 2.88 and 4 at 2.89 Å) [GdSe₆ octahedron]", "Zn": "4 Se (2 at 2.43 and 2 at 2.56 Å) [ZnSe₄ tetrahedron, angles 107 to 118°]", "Se1": "2 Zn at 2.56 Å (109° apart), 2 Gd at 2.88 Å and 2 Cs at 3.61 Å", "Se2": "1 Zn at 2.43 Å, 2 Gd at 2.89 Å and 3 Cs (2 at 3.67 and 1 at 3.91 Å)"}, "shortest_distances_of_other_pairs_Å": {"Gd–Zn": 3.51}, "lowest_mixture_of_other_formulas": [{"formula": "CsGdSe2", "space_group": "P6_3/mmc", "share_of_atoms": 0.667, "formation_energy_eV_per_atom": -2.014, "structure_is_by_analogy": true}, {"formula": "ZnSe", "space_group": "F-43m", "share_of_atoms": 0.333, "formation_energy_eV_per_atom": -0.828, "structure_is_from": "the Materials Project"}], "energy_above_that_mixture_meV_per_atom": -24}, "measured": ["Measured at 153 K: a = 4.168 Å, b = 15.765 Å and c = 11.009 Å (Huang et al., Inorganic Chemistry, 2001; COD 4320317). The relaxed volume is 0.3% smaller. In the measured cell, the relaxed fractional coordinates put every atom within 0.01 Å of its measured place.", "The measured effective moment of the f ion is 7.87 μB, from a Curie–Weiss fit (Mitchell and co-authors).", "Measured: density 5.439 g/cm³ (orthorhombic, 153 K, X-ray density).", "Measured: density 5.439 g/cm³ (orthorhombic, 153 K, X-ray density from lattice parameters).", "Measured: volume 30.14 Å³/atom (153 K, diffraction)."], "structure": {"cell": {"a": 4.159, "b": 15.771, "c": 10.997}, "sites": [["Cs", "4c", 0, 0.2592, 0.25], ["Gd", "4a", 0, 0, 0], ["Zn", "4c", 0, 0.5407, 0.25], ["Se", "4c", 0, 0.9459, 0.25], ["Se", "8f", 0, 0.38, 0.5608]], "relaxed_in": "r²SCAN+rVV10", "before_relaxation": {"source": "a measured one from the Crystallography Open Database", "space_group": "Cmcm", "cell": {"a": 4.168, "b": 15.765, "c": 11.009}, "sites": [["Cs", "4c", 0, 0.2594, 0.25], ["Gd", "4a", 0, 0, 0], ["Zn", "4c", 0, 0.5405, 0.25], ["Se", "4c", 0, 0.9455, 0.25], ["Se", "8f", 0, 0.3802, 0.5602]]}}, "notes_on_the_results": {"notes": ["Through its 6 Se, Gd shares edges with 2 Gd and 4 Zn, and corners with 2 Gd (Gd–Se–Gd 146°). Through its 4 Se, Zn shares edges with 4 Gd, and corners with 2 Zn (Zn–Se–Zn 109°). That count leaves out Cs.", "The relaxed crystal is itself among the listed phases, and the Materials Project or the COD lists a sample in its space group."]}, "run_times": {"relaxation_and_ground_state": ["r²SCAN+rVV10 single point, 3 runs (12 atoms, spin-polarised): from 18 s (24 k-points) to 19 s (48 k-points, light settings) on 4 vCPUs (AMD EPYC), summing to 56 s.", "r²SCAN+rVV10 single point, 11 runs (spin-polarised): from 10 s (12 atoms, 48 k-points, light settings) to 37 s (24 atoms, 72 k-points) on 16 vCPUs (AMD EPYC), summing to 3.2 min.", "r²SCAN+rVV10 relaxation (12 atoms, 24 k-points, spin-polarised, 6 steps): 21 s on 16 vCPUs (AMD EPYC).", "r²SCAN+rVV10 single point with band energies, 3 runs (24 atoms, 72 k-points, spin-polarised): from 46 s (bands at 21 k-points) to 70 s (bands at 50 k-points) on 16 vCPUs (AMD EPYC), summing to 2.9 min.", "Together these used 1.8 vCPU-hours."]}}